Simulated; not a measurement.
{"formula": "Cu2CdGeTe3S", "space_group": "Cm", "property": "effective masses", "method": {"name": "r²SCAN+rVV10 without spin–orbit coupling or phonons, as the bare bands' conductivity masses, averaged over each edge's carriers at 300 K", "program": "The DFT code and BoltzTraP2 26.3.1"}, "notes": ["A carrier's mass is the harmonic mean over directions.", "The distance to the next band is the least at one k-point, among the states within 0.1 eV of the edge.", "Spin–orbit coupling on its heavy atoms can change the masses markedly.", "Coordinates of k are in the reciprocal axes of the conventional cell.", "The remaining notes are on the crystal's structure and ground state.", "The ground state's two gaps alone don't show whether spin–orbit coupling has inverted the bands.", "r²SCAN+rVV10 puts Cu's and Ag's filled d levels too high, so such a compound's gap is typically 0.6 to 1.1 eV too narrow, and can close."], "caution": "Some of these results are doubtful; see the notes after them.", "values": {"electron_mass_mₑ": 0.23, "electron_masses_by_direction_mₑ": {"along b": 0.21, "at 22° from a": 0.21, "at 22° from the normal to the ab plane": 0.3}, "electron_density_of_states_mass_mₑ": 0.23, "effective_density_of_conduction_states_at_300_K_per_cm3": 2.8e+18, "conduction_bottom_at": "zone-boundary point k = (1, 0, −0.5)", "distance_to_the_next_conduction_band_eV": 1.36, "hole_mass_mₑ": 0.37, "hole_masses_by_direction_mₑ": {"normal to the bc plane": 0.15, "along c": 1.2, "along b": 1.4}, "hole_density_of_states_mass_mₑ": 0.65, "effective_density_of_valence_states_at_300_K_per_cm3": 1.3e+19, "valence_top_at": "Γ", "distance_to_the_next_valence_band_eV": 0.07}, "structure": {"cell": {"a": 8.445, "b": 8.477, "c": 7.086, "beta": 125.56}, "sites": [["Cu", "4b", 0, 0.2242, 0], ["Cd", "2a", 0.4713, 0, 0.4572], ["Ge", "2a", 0.0076, 0, 0.4664], ["Te", "2a", 0.6253, 0, 0.1921], ["Te", "4b", 0.1309, 0.2377, 0.7524], ["S", "2a", 0.0962, 0, 0.2144]], "relaxed_in": "r²SCAN+rVV10", "starting_structure": "a calculated one from the Open Quantum Materials Database"}, "ground_state": {"method": "r²SCAN+rVV10", "program": "dft", "energy_above_hull_meV_per_atom": 34, "magnetic_order": "none"}, "notes_on_the_results": {"notes": ["The gap of these bands, 0.21 eV, is well under HSE06's with spin–orbit coupling, 0.63, so a light band's mass is probably too light."], "on_the_method": {"known_error": "These bands' gap is far from HSE06's, which our tests don't cover, and a light band's mass can then be off by a factor of two or more."}}, "run_times": {"this_property": ["r²SCAN+rVV10 single point with band energies, 5 runs (8 atoms, 120 k-points): from 13 s (bands at 72 k-points) to 22 s (bands at 286 k-points) on 16 vCPUs (AMD EPYC), summing to 93 s.", "r²SCAN+rVV10 single point with band energies (8 atoms, 120 k-points, bands at 24 k-points): 16 s on 4 vCPUs (AMD EPYC).", "BoltzTraP2, band interpolation and Boltzmann transport (8 atoms, 4 bands, 606 irreducible k-points): 28 s on 4 vCPUs (AMD EPYC).", "Together these used 28 vCPU-minutes."]}}